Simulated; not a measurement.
{"formula": "KLiPuCl6", "space_group": "P-31c", "property": "Bader charges", "method": {"name": "r²SCAN+U (U = 1 eV on Pu), with Bader's analysis of the density", "program": "our DFT code", "known_error": "In our tests on over 100 crystals, our DFT code's and VASP's mean charges of an element differed by 0.01 e in the median, and by about 0.3 e at most, in perchlorates, where our DFT code's match a calculation with all the electrons."}, "notes": ["A Bader charge is not an oxidation state: in a salt it's usually smaller, and in an alloy it also counts how the atoms share the space.", "Our own script averages the atoms' charges, and gives any maximum of the density on a bond between two like atoms of a non-metal or metalloid to those atoms.", "The values leave out spin–orbit coupling.", "The remaining notes are on the crystal's structure and ground state.", "r²SCAN+U can choose the wrong magnetic order, or give one to a crystal that really has none."], "caution": "The crystal's structure or ground state is in some doubt; see the notes after the results.", "structure": {"cell": {"a": 6.741, "c": 13.667}, "sites": [["K", "2b", 0, 0, 0], ["Li", "2c", "1/3", "2/3", 0.25], ["Pu", "2d", "2/3", "1/3", 0.25], ["Cl", "12i", -0.0024, 0.3637, 0.6429]], "relaxed_in": "r²SCAN+U (U = 1 eV on Pu)", "starting_structure": "a calculated one from the Alexandria database"}, "values": {"mean_charges_e": {"K": 0.89, "Li": 0.92, "Pu": 2.31, "Cl": -0.69}, "mean_basin_volumes_Å3": {"K": 22.4, "Li": 3.8, "Pu": 18.0, "Cl": 35.3}}, "ground_state": {"method": "r²SCAN+U", "program": "our DFT code", "energy_above_hull_meV_per_atom": 0, "magnetic_order": "ferromagnetic", "kind_of_order_is_decided_in_this_method": false}, "notes_on_the_results": {"notes": ["The basins leave out 5% of the cell, where the density is under 0.001 electrons per bohr³.", "The remaining notes are on the crystal's structure and ground state.", "The ground state's moments on plutonium are the spins alone, without the orbital moments that spin–orbit coupling brings. The real moments on plutonium, and their order, may be quite different, or they may vanish.", "The magnetic order is undecided, since the lowest states are too close to rank with confidence.", "An order of the f orbitals strains the crystal by up to 0.7% and shifts atoms by up to 0.07 Å, which is averaged out in the structure that is given."]}, "run_times": {"this_property": ["Our DFT code, r²SCAN+U single point with Bader charges (18 atoms, 80 k-points, spin-polarised): 79 s on 16 vCPUs (Intel Xeon)."]}}